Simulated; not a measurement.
{"material": "amorphous Al₀.₈Y₀.₂O₁.₅ on Ge", "family": "amorphous insulators on silicon, germanium and other cubic channels", "design": {"channel": "Ge", "host": "Al", "guest": "Y", "share": 0.2, "nitrogen": 0}, "what": "one periodic stack of amorphous Al₀.₈Y₀.₂O₁.₅ and Ge(001), with two interfaces", "formula": "Al48Y12Ge88O106", "method": "A stack is periodic, with two abrupt interfaces on Ge(001), and has no native oxide, interlayer, hydrogen or fixed charge. The insulator has just enough extra anions to take the electrons of the faces' cut bonds. The insulator was melted and quenched between the faces by the learned potential PET-MAD, with every mass set to 25 u, under restraints that keep the channel whole, its back bonds free of anions, the anions apart and the film unpolarised. Then r²SCAN relaxed it for up to about eight steps at one k-point, with the channel's inner planes held, and lined up the two sides by the potentials at their atoms. The insulator's edges are medians over 6 cells of the glass alone, which PET-MAD quenched and r²SCAN relaxed. They are from PBE0 with 1/ε∞ of exact exchange, in one snapshot of PET-MAD's zero-point and 300 K vibrations. The channel's edges are HSE06's at r²SCAN's lattice, with the valence edge raised as spin–orbit coupling raises r²SCAN's. The code is our DFT code, but for the channel's lattice and spin–orbit shift and the glass's ε∞, which are VASP's.", "check_against_measurements": {"summary": "This method failed its check, against internal photoemission from one group on 12 channels and photoemission from seven groups on silicon. Between channels, a change in the insulator's conduction edge over the channel's valence edge was 0.68 eV off (root mean square), where 0.5 was allowed and predicting no change gives 0.70. A change of insulator was 0.69 eV off for electrons, against 0.64, and 0.87 for holes, against 0.92. Without silica, both were about twice as far off as predicting no change. Against internal photoemission, the conduction edges of insulators other than silica lay 0.5 eV too low on silicon, on average, and 0.5 eV too high on germanium. Barriers for holes were 0.7 eV too high on average, and Al₂O₃'s and HfO₂'s on silicon 0.9 to 2.3 eV too high. Nine of the alloy channels weren't compared, SiGe among them. The channel's gap, which the barrier for electrons subtracts, is unchecked, as are the density, the permittivity and the bonds.", "properties": {}}, "caveats": ["The potential feels no long-range field, and it sets where the ions near the interface end up, and so the interface's dipole. Melting eight pairs again in r²SCAN moved their mean barriers by up to 0.7 eV, and the standard errors leave that out.", "A stack has a gap if r²SCAN gives it over 0.3 eV at its one k-point. The others are averaged in, and the mean is unsound if they are the majority.", "By our own rule, a cell is partly crystallised if its cations' strongest Bragg peak is over half a perfect crystal's. Glassy ones have 0.15 to 0.4 of it, and some lie between.", "The hybrid's gaps of these glasses can miss those of real films by about 2 eV either way. Silica's is 9.9 eV against a measured 8.9 (Afanas'ev and Stesmans, 2000)."], "against_photoemission": "This very pair wasn't compared. In the check's Al₂O₃ on Ge, the insulator's conduction edge over the channel's valence edge is 0.58 eV above one group's measured value, and the barrier for holes is 0.48 eV above what follows from that group's gap of the insulator. This design may miss by another amount.", "this_stack": {"electron_barrier_ev": 3.298, "hole_barrier_ev": 2.977, "r2scan_gap_at_one_k_point_ev": 0.276}, "mean_of_all_stacks": {"electron_barrier_ev": 3.203, "hole_barrier_ev": 3.071, "percent_with_a_gap": 60.0}, "partly_crystallised": false, "strongest_bragg_peak_of_the_cations": 0.144, "mean_atom_of_the_channel_faces": {"bonds_to_insulator_anions": 1.938, "bonds_to_insulator_cations": 0.0, "bonds_along_the_face": 0.125, "share_with_under_four_bonds": 0.0}, "largest_force_left_ev_angstrom": 0.088, "quench_ps": 14.1, "structure_from_learned_potential": {"lattice_angstrom": [[11.361, 0.0, 0.0], [0.0, 11.361, 0.0], [0.0, 0.0, 32.74]], "sites_fractional": [["Ge", 0.9824, 0.9884, 0.441], ["Ge", 0.2475, 0.2689, 0.4208], ["Ge", 0.0165, 0.5094, 0.4261], ["Ge", 0.2216, 0.7273, 0.4293], ["Ge", 0.5317, 0.0475, 0.4359], ["Ge", 0.712, 0.2184, 0.4405], ["Ge", 0.4597, 0.4736, 0.4301], ["Ge", 0.7743, 0.7702, 0.439], ["Ge", 0.1214, 0.3844, 0.3792], ["Ge", 0.3805, 0.1274, 0.3885], ["Ge", 0.1168, 0.8812, 0.3915], ["Ge", 0.3735, 0.6285, 0.388], ["Ge", 0.6227, 0.371, 0.3939], ["Ge", 0.868, 0.1267, 0.3955], ["Ge", 0.6302, 0.8851, 0.3958], ["Ge", 0.873, 0.6331, 0.3908], ["Ge", 0.9929, 0.2448, 0.3473], ["Ge", 0.2506, 0.9988, 0.3484], ["Ge", 0.9988, 0.7526, 0.347], ["Ge", 0.255, 0.5074, 0.343], ["Ge", 0.5026, 0.2531, 0.3462], ["Ge", 0.752, 0.0006, 0.3486], ["Ge", 0.5061, 0.757, 0.3497], ["Ge", 0.7486, 0.5005, 0.3499], ["Ge", 0.125, 0.125, 0.3036], ["Ge", 0.375, 0.375, 0.3036], ["Ge", 0.125, 0.625, 0.3036], ["Ge", 0.375, 0.875, 0.3036], ["Ge", 0.625, 0.125, 0.3036], ["Ge", 0.875, 0.375, 0.3036], ["Ge", 0.625, 0.625, 0.3036], ["Ge", 0.875, 0.875, 0.3036], ["Ge", 0.0, 0.0, 0.2603], ["Ge", 0.25, 0.25, 0.2603], ["Ge", 0.0, 0.5, 0.2603], ["Ge", 0.25, 0.75, 0.2603], ["Ge", 0.5, 0.0, 0.2603], ["Ge", 0.75, 0.25, 0.2603], ["Ge", 0.5, 0.5, 0.2603], ["Ge", 0.75, 0.75, 0.2603], ["Ge", 0.125, 0.375, 0.2169], ["Ge", 0.375, 0.125, 0.2169], ["Ge", 0.125, 0.875, 0.2169], ["Ge", 0.375, 0.625, 0.2169], ["Ge", 0.625, 0.375, 0.2169], ["Ge", 0.875, 0.125, 0.2169], ["Ge", 0.625, 0.875, 0.2169], ["Ge", 0.875, 0.625, 0.2169], ["Ge", 0.0, 0.25, 0.1735], ["Ge", 0.25, 0.0, 0.1735], ["Ge", 0.0, 0.75, 0.1735], ["Ge", 0.25, 0.5, 0.1735], ["Ge", 0.5, 0.25, 0.1735], ["Ge", 0.75, 0.0, 0.1735], ["Ge", 0.5, 0.75, 0.1735], ["Ge", 0.75, 0.5, 0.1735], ["Ge", 0.125, 0.125, 0.1301], ["Ge", 0.375, 0.375, 0.1301], ["Ge", 0.125, 0.625, 0.1301], ["Ge", 0.375, 0.875, 0.1301], ["Ge", 0.625, 0.125, 0.1301], ["Ge", 0.875, 0.375, 0.1301], ["Ge", 0.625, 0.625, 0.1301], ["Ge", 0.875, 0.875, 0.1301], ["Ge", 0.9901, 0.0096, 0.0844], ["Ge", 0.2506, 0.2512, 0.0837], ["Ge", 0.0023, 0.4982, 0.0827], ["Ge", 0.2467, 0.7516, 0.0878], ["Ge", 0.5051, 0.9998, 0.0833], ["Ge", 0.76, 0.2393, 0.088], ["Ge", 0.5066, 0.4918, 0.0868], ["Ge", 0.7498, 0.7562, 0.0849], ["Ge", 0.1326, 0.3737, 0.0356], ["Ge", 0.3825, 0.1321, 0.0395], ["Ge", 0.1215, 0.8819, 0.046], ["Ge", 0.3775, 0.6231, 0.0491], ["Ge", 0.6428, 0.3655, 0.0459], ["Ge", 0.8904, 0.1536, 0.0358], ["Ge", 0.6403, 0.8864, 0.0359], ["Ge", 0.8791, 0.6362, 0.042], ["Ge", 0.0682, 0.2459, 0.9745], ["Ge", 0.2717, 0.9758, 0.0043], ["Ge", 0.0007, 0.7701, 0.9971], ["Ge", 0.2763, 0.5061, 0.997], ["Ge", 0.5281, 0.2442, 0.9966], ["Ge", 0.7382, 0.05, 0.9888], ["Ge", 0.4894, 0.7526, 0.0051], ["Ge", 0.7466, 0.5107, 0.0029], ["O", 0.0329, 0.6606, 0.5266], ["O", 0.0424, 0.9813, 0.8074], ["O", 0.2856, 0.6072, 0.5382], ["O", 0.7534, 0.8253, 0.5583], ["O", 0.4468, 0.6237, 0.7571], ["O", 0.2621, 0.554, 0.7012], ["Al", 0.3799, 0.9877, 0.7523], ["Al", 0.5855, 0.3778, 0.6862], ["Al", 0.1713, 0.7144, 0.8457], ["Al", 0.1795, 0.7088, 0.5226], ["O", 0.9217, 0.0326, 0.664], ["O", 0.7449, 0.424, 0.6789], ["O", 0.0198, 0.7333, 0.8362], ["Al", 0.2539, 0.4776, 0.5731], ["Al", 0.5436, 0.4369, 0.8564], ["O", 0.0122, 0.3667, 0.8564], ["Al", 0.2483, 0.1071, 0.9228], ["O", 0.43, 0.0365, 0.6449], ["Y", 0.559, 0.1653, 0.6153], ["Al", 0.1244, 0.0789, 0.7754], ["Al", 0.0502, 0.1201, 0.6679], ["Y", 0.708, 0.6321, 0.5439], ["Al", 0.7773, 0.5273, 0.8034], ["O", 0.2997, 0.7347, 0.8146], ["Al", 0.3588, 0.6006, 0.7988], ["O", 0.4284, 0.3926, 0.7154], ["O", 0.2574, 0.3194, 0.8581], ["Al", 0.5475, 0.7435, 0.7609], ["O", 0.9072, 0.8079, 0.7564], ["O", 0.9715, 0.9241, 0.8929], ["O", 0.1157, 0.3784, 0.7234], ["O", 0.2241, 0.3065, 0.5957], ["O", 0.4716, 0.9821, 0.8368], ["Al", 0.7124, 0.581, 0.7081], ["O", 0.7532, 0.4941, 0.7517], ["Al", 0.824, 0.6715, 0.6349], ["Al", 0.5421, 0.6864, 0.9067], ["O", 0.8534, 0.6358, 0.6864], ["O", 0.0023, 0.2734, 0.5333], ["Y", 0.2431, 0.7637, 0.6892], ["O", 0.4178, 0.491, 0.829], ["O", 0.5532, 0.312, 0.9456], ["Al", 0.0941, 0.181, 0.5023], ["O", 0.4739, 0.1131, 0.7397], ["Y", 0.2957, 0.3728, 0.6601], ["O", 0.5561, 0.7373, 0.8167], ["Al", 0.1814, 0.9222, 0.5986], ["O", 0.3963, 0.1289, 0.9084], ["O", 0.7531, 0.2172, 0.6407], ["O", 0.1619, 0.8497, 0.5461], ["O", 0.427, 0.7672, 0.8823], ["O", 0.5288, 0.5838, 0.5557], ["Al", 0.6297, 0.1324, 0.7439], ["Al", 0.5312, 0.2033, 0.9057], ["Y", 0.9468, 0.8215, 0.5479], ["O", 0.4468, 0.9922, 0.475], ["O", 0.8814, 0.2958, 0.776], ["O", 0.1836, 0.0777, 0.8742], ["O", 0.5284, 0.5272, 0.9025], ["O", 0.9208, 0.4147, 0.6074], ["Al", 0.6881, 0.865, 0.6061], ["Al", 0.9566, 0.2574, 0.8241], ["O", 0.5331, 0.8266, 0.6052], ["O", 0.1364, 0.2148, 0.4519], ["O", 0.4167, 0.7015, 0.6795], ["O", 0.7341, 0.0531, 0.7161], ["O", 0.2959, 0.9458, 0.7095], ["O", 0.6442, 0.2806, 0.7275], ["O", 0.209, 0.2428, 0.9465], ["O", 0.6027, 0.1167, 0.9736], ["O", 0.347, 0.3978, 0.5374], ["Al", 0.8604, 0.3303, 0.6501], ["Al", 0.4202, 0.5309, 0.5238], ["O", 0.9393, 0.5363, 0.8006], ["O", 0.9199, 0.5511, 0.8896], ["Al", 0.9455, 0.9903, 0.9404], ["O", 0.9636, 0.4136, 0.4618], ["O", 0.8133, 0.8268, 0.6392], ["O", 0.7273, 0.9119, 0.8327], ["O", 0.7242, 0.6944, 0.48], ["Y", 0.9084, 0.735, 0.908], ["O", 0.5661, 0.5371, 0.6853], ["O", 0.2716, 0.0449, 0.7848], ["Y", 0.2794, 0.7716, 0.9336], ["O", 0.3563, 0.8438, 0.9954], ["O", 0.068, 0.121, 0.7239], ["Al", 0.4076, 0.9097, 0.6149], ["Al", 0.7899, 0.1604, 0.8913], ["O", 0.0131, 0.3576, 0.9408], ["Al", 0.0518, 0.3255, 0.5909], ["O", 0.8073, 0.0608, 0.9363], ["Al", 0.423, 0.5651, 0.7088], ["O", 0.3524, 0.3655, 0.4434], ["O", 0.3974, 0.4187, 0.9807], ["O", 0.6752, 0.4676, 0.834], ["O", 0.8974, 0.8651, 0.9691], ["Al", 0.0926, 0.9571, 0.8606], ["O", 0.888, 0.8705, 0.459], ["O", 0.037, 0.1001, 0.958], ["O", 0.4991, 0.321, 0.6461], ["O", 0.3219, 0.9753, 0.5758], ["O", 0.8249, 0.5056, 0.9578], ["Y", 0.3453, 0.1483, 0.8405], ["O", 0.17, 0.0411, 0.6437], ["O", 0.4865, 0.5405, 0.4761], ["O", 0.101, 0.4688, 0.57], ["Al", 0.0169, 0.2719, 0.7416], ["Al", 0.3016, 0.3912, 0.8149], ["O", 0.8763, 0.1389, 0.846], ["O", 0.6634, 0.7139, 0.7304], ["O", 0.2455, 0.5652, 0.9473], ["O", 0.6873, 0.7331, 0.8936], ["Y", 0.2916, 0.9734, 0.5129], ["O", 0.2374, 0.5071, 0.785], ["O", 0.4597, 0.1864, 0.5629], ["O", 0.5034, 0.2895, 0.8622], ["O", 0.0232, 0.9136, 0.5996], ["Al", 0.9576, 0.7248, 0.7139], ["O", 0.454, 0.8648, 0.7682], ["Al", 0.8908, 0.3626, 0.5054], ["O", 0.1304, 0.6064, 0.4437], ["Y", 0.8452, 0.9906, 0.7867], ["O", 0.3495, 0.2745, 0.7856], ["Al", 0.9651, 0.5401, 0.5663], ["O", 0.3332, 0.5163, 0.6171], ["O", 0.1905, 0.8377, 0.8761], ["O", 0.039, 0.0343, 0.4891], ["O", 0.672, 0.0959, 0.793], ["O", 0.6838, 0.0098, 0.625], ["O", 0.4705, 0.708, 0.9535], ["O", 0.2304, 0.1572, 0.5256], ["Y", 0.4989, 0.6314, 0.6228], ["Al", 0.7891, 0.3495, 0.7329], ["Al", 0.325, 0.2505, 0.556], ["O", 0.6892, 0.6377, 0.614], ["Al", 0.5204, 0.4673, 0.9526], ["O", 0.2752, 0.8269, 0.6282], ["O", 0.2479, 0.7842, 0.4784], ["O", 0.7923, 0.3055, 0.9039], ["Al", 0.155, 0.5167, 0.7389], ["Al", 0.4297, 0.8294, 0.8313], ["O", 0.0794, 0.219, 0.792], ["Y", 0.1777, 0.4097, 0.9067], ["Al", 0.9372, 0.6973, 0.7936], ["Al", 0.3898, 0.2509, 0.7359], ["O", 0.8493, 0.4884, 0.5332], ["O", 0.0203, 0.239, 0.6353], ["Al", 0.0107, 0.5183, 0.8478], ["O", 0.2394, 0.9742, 0.9506], ["O", 0.9164, 0.6645, 0.5924], ["O", 0.0667, 0.6458, 0.741], ["O", 0.0378, 0.8018, 0.677], ["Al", 0.6898, 0.7645, 0.8413], ["O", 0.2991, 0.2012, 0.6947], ["O", 0.9056, 0.2903, 0.7017], ["O", 0.0683, 0.7282, 0.9498], ["O", 0.6088, 0.5577, 0.9835], ["Al", 0.8815, 0.4186, 0.9188], ["Al", 0.9518, 0.8925, 0.6459], ["O", 0.6427, 0.1121, 0.882], ["Al", 0.3008, 0.06, 0.673], ["O", 0.7902, 0.6826, 0.8141], ["Al", 0.6199, 0.0277, 0.8375], ["Al", 0.7719, 0.0774, 0.664], ["O", 0.157, 0.566, 0.8617], ["O", 0.7767, 0.2728, 0.4849]]}, "structure_after_r2scan": {"lattice_angstrom": [[11.361, 0.0, 0.0], [0.0, 11.361, 0.0], [0.0, 0.0, 32.74]], "sites_fractional": [["Ge", 0.9807, 0.9834, 0.4432], ["Ge", 0.2487, 0.266, 0.4242], ["Ge", 0.0232, 0.5057, 0.4305], ["Ge", 0.2265, 0.723, 0.4309], ["Ge", 0.5383, 0.0461, 0.4388], ["Ge", 0.7142, 0.2154, 0.4418], ["Ge", 0.4572, 0.4706, 0.4328], ["Ge", 0.7785, 0.7635, 0.4423], ["Ge", 0.1226, 0.3809, 0.3807], ["Ge", 0.3821, 0.1235, 0.3901], ["Ge", 0.1187, 0.8777, 0.3936], ["Ge", 0.3752, 0.6242, 0.3887], ["Ge", 0.6225, 0.3693, 0.3962], ["Ge", 0.8688, 0.1235, 0.3968], ["Ge", 0.6315, 0.8806, 0.3967], ["Ge", 0.8766, 0.6269, 0.3923], ["Ge", 0.9924, 0.2433, 0.3481], ["Ge", 0.25, 0.9984, 0.3493], ["Ge", 0.9991, 0.7513, 0.3483], ["Ge", 0.2536, 0.5057, 0.344], ["Ge", 0.502, 0.2525, 0.3477], ["Ge", 0.7523, 0.9988, 0.3494], ["Ge", 0.506, 0.755, 0.35], ["Ge", 0.7471, 0.4984, 0.3507], ["Ge", 0.125, 0.125, 0.3036], ["Ge", 0.375, 0.375, 0.3036], ["Ge", 0.125, 0.625, 0.3036], ["Ge", 0.375, 0.875, 0.3036], ["Ge", 0.625, 0.125, 0.3036], ["Ge", 0.875, 0.375, 0.3036], ["Ge", 0.625, 0.625, 0.3036], ["Ge", 0.875, 0.875, 0.3036], ["Ge", 0.0, 0.0, 0.2603], ["Ge", 0.25, 0.25, 0.2603], ["Ge", 0.0, 0.5, 0.2603], ["Ge", 0.25, 0.75, 0.2603], ["Ge", 0.5, 0.0, 0.2603], ["Ge", 0.75, 0.25, 0.2603], ["Ge", 0.5, 0.5, 0.2603], ["Ge", 0.75, 0.75, 0.2603], ["Ge", 0.125, 0.375, 0.2169], ["Ge", 0.375, 0.125, 0.2169], ["Ge", 0.125, 0.875, 0.2169], ["Ge", 0.375, 0.625, 0.2169], ["Ge", 0.625, 0.375, 0.2169], ["Ge", 0.875, 0.125, 0.2169], ["Ge", 0.625, 0.875, 0.2169], ["Ge", 0.875, 0.625, 0.2169], ["Ge", 0.0, 0.25, 0.1735], ["Ge", 0.25, 0.0, 0.1735], ["Ge", 0.0, 0.75, 0.1735], ["Ge", 0.25, 0.5, 0.1735], ["Ge", 0.5, 0.25, 0.1735], ["Ge", 0.75, 0.0, 0.1735], ["Ge", 0.5, 0.75, 0.1735], ["Ge", 0.75, 0.5, 0.1735], ["Ge", 0.125, 0.125, 0.1301], ["Ge", 0.375, 0.375, 0.1301], ["Ge", 0.125, 0.625, 0.1301], ["Ge", 0.375, 0.875, 0.1301], ["Ge", 0.625, 0.125, 0.1301], ["Ge", 0.875, 0.375, 0.1301], ["Ge", 0.625, 0.625, 0.1301], ["Ge", 0.875, 0.875, 0.1301], ["Ge", 0.9895, 0.0087, 0.0855], ["Ge", 0.2488, 0.2515, 0.0847], ["Ge", 0.001, 0.4974, 0.0832], ["Ge", 0.2466, 0.751, 0.0882], ["Ge", 0.5042, 0.9992, 0.0838], ["Ge", 0.7579, 0.2413, 0.0885], ["Ge", 0.5034, 0.4935, 0.0884], ["Ge", 0.7492, 0.7561, 0.086], ["Ge", 0.1307, 0.372, 0.0362], ["Ge", 0.3756, 0.1284, 0.0405], ["Ge", 0.1149, 0.8759, 0.0464], ["Ge", 0.3769, 0.6225, 0.0492], ["Ge", 0.6316, 0.3644, 0.0483], ["Ge", 0.8923, 0.1529, 0.0378], ["Ge", 0.6392, 0.8837, 0.0366], ["Ge", 0.873, 0.6325, 0.043], ["Ge", 0.0648, 0.2359, 0.9782], ["Ge", 0.2659, 0.9693, 0.006], ["Ge", 0.9921, 0.7646, 0.9976], ["Ge", 0.2788, 0.4993, 0.9991], ["Ge", 0.5207, 0.2415, 0.9998], ["Ge", 0.74, 0.0492, 0.9947], ["Ge", 0.4865, 0.7539, 0.006], ["Ge", 0.738, 0.5037, 0.0066], ["O", 0.0337, 0.662, 0.5246], ["O", 0.0301, 0.9749, 0.8096], ["O", 0.2787, 0.6033, 0.5425], ["O", 0.7477, 0.8167, 0.5607], ["O", 0.4267, 0.6113, 0.7568], ["O", 0.2331, 0.5558, 0.7053], ["Al", 0.3661, 0.9751, 0.753], ["Al", 0.563, 0.3639, 0.6881], ["Al", 0.1561, 0.7058, 0.847], ["Al", 0.1821, 0.7088, 0.5226], ["O", 0.9162, 0.0309, 0.6614], ["O", 0.7231, 0.4134, 0.6814], ["O", 0.0032, 0.7237, 0.838], ["Al", 0.246, 0.4668, 0.5764], ["Al", 0.5283, 0.4318, 0.8554], ["O", 0.0018, 0.3559, 0.86], ["Al", 0.2445, 0.0996, 0.9244], ["O", 0.4219, 0.0178, 0.6465], ["Y", 0.548, 0.1498, 0.6156], ["Al", 0.1121, 0.0704, 0.7767], ["Al", 0.0501, 0.1113, 0.6695], ["Y", 0.7034, 0.6213, 0.5474], ["Al", 0.7649, 0.5178, 0.8041], ["O", 0.2848, 0.7243, 0.8164], ["Al", 0.3391, 0.5902, 0.7986], ["O", 0.3981, 0.383, 0.7152], ["O", 0.2486, 0.3091, 0.8596], ["Al", 0.5295, 0.7288, 0.7603], ["O", 0.8913, 0.8038, 0.7579], ["O", 0.9639, 0.9244, 0.8958], ["O", 0.0976, 0.3701, 0.7255], ["O", 0.2172, 0.3032, 0.5924], ["O", 0.4632, 0.971, 0.8394], ["Al", 0.6957, 0.5683, 0.7078], ["O", 0.7421, 0.4849, 0.7526], ["Al", 0.8201, 0.6613, 0.6347], ["Al", 0.534, 0.6787, 0.9065], ["O", 0.8399, 0.6238, 0.687], ["O", 0.0018, 0.265, 0.5365], ["Y", 0.2288, 0.7538, 0.6867], ["O", 0.4005, 0.4816, 0.829], ["O", 0.5454, 0.2973, 0.9473], ["Al", 0.0918, 0.1746, 0.5042], ["O", 0.4603, 0.1003, 0.7412], ["Y", 0.2445, 0.3527, 0.6629], ["O", 0.5446, 0.7241, 0.8167], ["Al", 0.1745, 0.9112, 0.5971], ["O", 0.39, 0.1229, 0.9094], ["O", 0.7307, 0.2022, 0.645], ["O", 0.1569, 0.8491, 0.5446], ["O", 0.4157, 0.7569, 0.8826], ["O", 0.5234, 0.5717, 0.5583], ["Al", 0.6163, 0.1211, 0.7452], ["Al", 0.5226, 0.1981, 0.9047], ["Y", 0.9365, 0.8242, 0.5438], ["O", 0.4594, 0.9909, 0.4791], ["O", 0.8671, 0.2841, 0.7775], ["O", 0.1765, 0.0694, 0.8767], ["O", 0.5136, 0.5189, 0.903], ["O", 0.9038, 0.3671, 0.6118], ["Al", 0.6801, 0.8521, 0.6081], ["Al", 0.9457, 0.2502, 0.8255], ["O", 0.5265, 0.8095, 0.6073], ["O", 0.1362, 0.2096, 0.4542], ["O", 0.4007, 0.6874, 0.6797], ["O", 0.7274, 0.0438, 0.7187], ["O", 0.284, 0.9315, 0.7105], ["O", 0.625, 0.2721, 0.7312], ["O", 0.2066, 0.2312, 0.9512], ["O", 0.5992, 0.1093, 0.9855], ["O", 0.3418, 0.3955, 0.5384], ["Al", 0.8257, 0.3211, 0.6537], ["Al", 0.4126, 0.5284, 0.5256], ["O", 0.9248, 0.5206, 0.8058], ["O", 0.9091, 0.5411, 0.8965], ["Al", 0.9376, 0.9872, 0.9433], ["O", 0.9764, 0.4129, 0.4682], ["O", 0.8079, 0.8164, 0.6411], ["O", 0.7195, 0.9017, 0.8343], ["O", 0.7374, 0.6873, 0.4845], ["Y", 0.904, 0.7334, 0.9051], ["O", 0.5459, 0.5221, 0.6876], ["O", 0.2588, 0.032, 0.7866], ["Y", 0.2741, 0.7644, 0.9334], ["O", 0.3481, 0.8356, 0.9997], ["O", 0.0524, 0.1085, 0.726], ["Al", 0.401, 0.8931, 0.6154], ["Al", 0.7798, 0.1565, 0.8938], ["O", 0.0099, 0.3372, 0.9415], ["Al", 0.0438, 0.3178, 0.5948], ["O", 0.801, 0.0624, 0.9414], ["Al", 0.3973, 0.5501, 0.7083], ["O", 0.3487, 0.3649, 0.4478], ["O", 0.4034, 0.4127, 0.9858], ["O", 0.6625, 0.4625, 0.8356], ["O", 0.8892, 0.8614, 0.9717], ["Al", 0.0822, 0.953, 0.8618], ["O", 0.8883, 0.8659, 0.4635], ["O", 0.0333, 0.086, 0.9663], ["O", 0.4869, 0.2926, 0.6499], ["O", 0.3198, 0.9644, 0.5768], ["O", 0.8413, 0.4652, 0.9712], ["Y", 0.3365, 0.1377, 0.8406], ["O", 0.1605, 0.0199, 0.6447], ["O", 0.4797, 0.5443, 0.4782], ["O", 0.0886, 0.4691, 0.5773], ["Al", 0.9996, 0.2602, 0.7422], ["Al", 0.2855, 0.3793, 0.8148], ["O", 0.8677, 0.1356, 0.85], ["O", 0.6472, 0.7008, 0.7304], ["O", 0.2458, 0.5553, 0.9498], ["O", 0.6794, 0.722, 0.8927], ["Y", 0.2993, 0.9706, 0.514], ["O", 0.2149, 0.4973, 0.7877], ["O", 0.4527, 0.1784, 0.5622], ["O", 0.4943, 0.2837, 0.8622], ["O", 0.0149, 0.9002, 0.5984], ["Al", 0.936, 0.7198, 0.7147], ["O", 0.4394, 0.853, 0.7707], ["Al", 0.8922, 0.3544, 0.5085], ["O", 0.1351, 0.6044, 0.448], ["Y", 0.8327, 0.9796, 0.7851], ["O", 0.3368, 0.2633, 0.7859], ["Al", 0.9734, 0.5532, 0.5583], ["O", 0.3181, 0.4995, 0.623], ["O", 0.1744, 0.8286, 0.8782], ["O", 0.0293, 0.0316, 0.492], ["O", 0.6589, 0.0846, 0.7944], ["O", 0.6735, 0.9942, 0.6279], ["O", 0.4714, 0.7141, 0.9543], ["O", 0.2288, 0.1488, 0.5262], ["Y", 0.4877, 0.6144, 0.6247], ["Al", 0.7721, 0.3386, 0.7351], ["Al", 0.3215, 0.2469, 0.555], ["O", 0.6822, 0.625, 0.6172], ["Al", 0.5183, 0.4547, 0.952], ["O", 0.2661, 0.8115, 0.6261], ["O", 0.2585, 0.7796, 0.4799], ["O", 0.777, 0.2995, 0.909], ["Al", 0.1293, 0.5099, 0.742], ["Al", 0.42, 0.8189, 0.8307], ["O", 0.0675, 0.2112, 0.7934], ["Y", 0.1696, 0.3994, 0.9078], ["Al", 0.9298, 0.6824, 0.7925], ["Al", 0.3748, 0.2387, 0.7355], ["O", 0.8511, 0.4817, 0.5353], ["O", 0.0724, 0.2453, 0.645], ["Al", 0.9946, 0.5072, 0.8526], ["O", 0.2388, 0.9664, 0.9523], ["O", 0.9075, 0.6548, 0.5908], ["O", 0.0303, 0.6333, 0.7474], ["O", 0.0236, 0.7938, 0.679], ["Al", 0.68, 0.7534, 0.8399], ["O", 0.2817, 0.1828, 0.6964], ["O", 0.8867, 0.2779, 0.7027], ["O", 0.0594, 0.721, 0.9513], ["O", 0.6125, 0.5489, 0.979], ["Al", 0.8754, 0.4047, 0.9238], ["Al", 0.9456, 0.8861, 0.6452], ["O", 0.6344, 0.1025, 0.8844], ["Al", 0.2922, 0.0437, 0.6732], ["O", 0.7807, 0.6727, 0.813], ["Al", 0.6119, 0.0165, 0.8394], ["Al", 0.7618, 0.0637, 0.6658], ["O", 0.1403, 0.5605, 0.8663], ["O", 0.7788, 0.2671, 0.4867]]}, "definitions": "The barrier for holes is the channel's valence edge less the insulator's, and that for electrons is the insulator's conduction edge less the channel's. By our own rule, the glass's valence edge passes over one filled level for every 20 anions, which in oxides usually puts it 0.2 to 0.7 eV under the highest, and with nitrogen can put it further. Its conduction edge passes over up to as many empty levels that are spread over fewer than ten atoms.", "run_times": ["r²SCAN and HSE06 on the channel's crystal in our DFT code (8 atoms): 44 s on 16 vCPUs (Intel Xeon).", "melt, quench and vibrations of the glass with PET-MAD, 6 runs (115 atoms): 1,023 to 2,769 s each on 4 vCPUs (AMD EPYC, Intel Xeon).", "r²SCAN relaxation of the glass in our DFT code, 6 runs (115 atoms): 111 to 410 s each on 16 vCPUs (AMD EPYC, Intel Xeon).", "levels of the glass in our DFT code, once with HSE06 and twice with dielectric-dependent PBE0, 6 runs (115 atoms): 162 to 197 s each on 16 vCPUs (AMD EPYC).", "melt and quench of the insulator on the channel with PET-MAD, 10 runs (254 atoms): 640 to 1,597 s each on 16 vCPUs (AMD EPYC, Intel Xeon).", "r²SCAN relaxation of the stack in our DFT code, 10 runs (254 atoms): 214 to 675 s each on 16 vCPUs (AMD EPYC)."]}